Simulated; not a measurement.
{"formula": "BiF3", "space_group": "Cmcm", "property": "Bader charges", "method": {"name": "r²SCAN, with Bader's analysis of the density", "program": "our DFT code", "known_error": "In our tests on over 100 crystals, our DFT code's and VASP's mean charges of an element differed by 0.01 e in the median, and by about 0.3 e at most, in perchlorates, where our DFT code's match a calculation with all the electrons."}, "notes": ["A Bader charge is not an oxidation state: in a salt it's usually smaller, and in an alloy it also counts how the atoms share the space.", "Our own script averages the atoms' charges, and gives any maximum of the density on a bond between two like atoms of a non-metal or metalloid to those atoms.", "The values leave out spin–orbit coupling.", "The remaining notes are on the crystal's structure and ground state.", "Without spin–orbit coupling, the gap in r²SCAN of a compound of Pb, Bi or Po can be far wider than the real one, as it is in PbTe and Bi₂Te₃.", "With spin–orbit coupling a gap in r²SCAN is usually too narrow, so it needn't be nearer the real one than the gap without."], "caution": "The crystal's structure or ground state is in some doubt; see the notes after the results.", "values": {"mean_charges_e": {"Bi": 2.3, "F": -0.77}, "mean_basin_volumes_Å3": {"Bi": 15.8, "F": 12.9}}, "structure": {"cell": {"a": 3.818, "b": 7.868, "c": 7.248}, "sites": [["Bi", "4c", 0, 0.2494, 0.25], ["F", "4c", 0, 0.968, 0.25], ["F", "8f", 0, 0.3358, 0.5732]], "relaxed_in": "r²SCAN", "starting_structure": "a calculated one from the Alexandria database"}, "ground_state": {"method": "r²SCAN", "program": "our DFT code", "energy_above_hull_meV_per_atom": 10, "magnetic_order": "none"}, "notes_on_the_results": {"notes": ["The remaining notes are on the crystal's structure and ground state.", "The crystal lies 10 meV per atom above another structure of this formula, in space group Pnma."]}, "run_times": {"this_property": ["Our DFT code, r²SCAN single point with Bader charges (8 atoms, 400 k-points): 7 s on 4 vCPUs (AMD EPYC)."]}}